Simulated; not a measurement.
{"formula": "Hf3NbC2N2", "space_group": "R-3m", "property": "electric field gradients and quadrupole couplings", "method": {"name": "r²SCAN", "program": "dft", "known_error": "In our tests on 74 crystals, 83 quadrupole couplings of various elements lay typically 10% from the measured ones, and within 25% four times in five, though small ones can be far off."}, "notes": ["The gradients are for atoms at rest. Vzz is the tensor's principal value of largest size. A coupling is the size of eQVzz/h, for the isotope's tabulated quadrupole moment Q (Stone, IAEA, INDC(NDS)-0833, 2021). A site's number counts its element's sites in the structure's order.", "Spin–orbit coupling is left out, which can move the gradients at and beside Hf. In our tests it moved some heavy elements' by next to nothing, and Bi's in Bi₂Se₃ by over half."], "caution": "Some of these results are doubtful; see the notes after them.", "values": {"sites": {"Hf1": {"Vzz_1e21_V_per_m2": 1.12, "asymmetry": 0.0, "isotope": "177Hf", "quadrupole_coupling_size_MHz": 90.9, "highest_NQR_line_MHz": 19.5}, "Hf2": {"Vzz_1e21_V_per_m2": 4.07, "asymmetry": 0.0, "isotope": "177Hf", "quadrupole_coupling_size_MHz": 332, "highest_NQR_line_MHz": 71.0}, "Nb": {"Vzz_1e21_V_per_m2": -1.73, "asymmetry": 0.0, "Vzz_axis": "along c", "isotope": "93Nb", "quadrupole_coupling_size_MHz": 13.4, "highest_NQR_line_MHz": 2.23}, "C": {"Vzz_1e21_V_per_m2": 0.21, "asymmetry": 0.0}, "N": {"Vzz_1e21_V_per_m2": -0.32, "asymmetry": 0.0, "isotope": "14N", "quadrupole_coupling_size_MHz": 0.159, "highest_NQR_line_MHz": 0.119}}}, "structure": {"cell": {"a": 3.218, "c": 31.453}, "sites": [["Hf", "3a", 0, 0, 0], ["Hf", "6c", 0, 0, 0.2479], ["Nb", "3b", 0, 0, 0.5], ["C", "6c", 0, 0, 0.1253], ["N", "6c", 0, 0, 0.374]], "relaxed_in": "r²SCAN", "starting_structure": "a calculated one, made by putting other elements into a structure from the Materials Project or the Crystallography Open Database and relaxing it with the learned potential PET-OMat"}, "ground_state": {"method": "r²SCAN", "program": "dft", "energy_above_hull_meV_per_atom": 14, "magnetic_order": "none"}, "notes_on_the_results": {"notes": ["By Löwdin's projections, Nb's d orbitals hold 3.90 electrons, and dxy + dx²−y² − (dxz + dyz)/2 − dz² is −0.03, with z along the axis of Vzz. These counts move charge from anions to cations, so they compare only between sites with like neighbours, and to about 0.03 electron. A positive imbalance makes Vzz more positive, but uneven p orbitals, which aren't counted, often outweigh it.", "At Hf1, Hf2, C and N, a coarser mesh of k-points may change the gradient by up to a quarter, or by 0.04 × 10²¹ V/m² where it is small."]}, "run_times": {"this_property": ["r²SCAN single point with electric field gradients (8 atoms, 5,292 k-points): 17 s on 16 vCPUs (AMD EPYC).", "r²SCAN single point with electric field gradients (8 atoms, 2,000 k-points): 34 s on 4 vCPUs (AMD EPYC).", "r²SCAN single point (8 atoms, 1,024 k-points): 23 s on 4 vCPUs (AMD EPYC).", "Together these used 8.3 vCPU-minutes."]}}